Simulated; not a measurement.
{"subject": "A step of wet etching: the Si–Si bond of Si(GeH₃)(SiH₃)(OH)–SiH₃, attacked in water by peracetic acid, as an oxidant, with 3 further water molecules", "context": "The cluster is a free molecule that stands for one site of SiGe, with no lattice to hold it. The etchant is met in mixtures of HF, H₂O₂ and acetic acid. Clusters and etchants are crossed systematically, so this needn't be a workable etch, and one step's rate isn't a film's etch rate.", "cluster_smiles": "O[Si:1]([SiH3])([GeH3])[SiH3:2]", "etchant_smiles": "[OH:3][O:4]C(C)=O", "numbered_atoms": "1 is the centre, 2 leaves it, and 3 or an atom like it attacks, and parts from 4. Protons on N, O, S and halogens are free to move, so the names are of the starting forms.", "total_charge": 0, "method": {"search": "A learned potential (OrbMol-v2), with a correction for the solvent that we fitted to DFT, searched at random for the complexes, intermediates and saddles, with protons passing directly or by way of the other molecules. It kept only paths on which the named etchant breaks the named bond, though a water may bind the centre too, and which leave the cluster's other bonds whole. So an attack by another of the molecules, on another bond or on a capping group may be faster. Most of that search ran on a quicker network that we taught to copy the potential, which then refined the lowest. All structures are closed shells, so no path by way of radicals, or of the solid's own electrons and holes, was searched.", "structures_and_vibrations": "B3LYP-D4 in PySCF, in a C-PCM continuum of water with SMD's radii (but at least 2 Å for metals), then converged the lowest candidates, followed each saddle downhill to both its ends by relaxations in short steps, and gave the vibrations, by differences of its forces. Its basis is def2-SVP on H to F, and def2-TZVP on heavier atoms without the main groups' f functions, with diffuse functions on N, chalcogens and halogens. Every structure, vibration and energy here is from DFT or beyond. ", "energies": "Final energies are single points by PySCF, in the def2-TZVPD basis with density fitting, in SMD's continuum of water at 25 °C, with SMD18's radii for Br and I and at least 2 Å for each metal. Elements past Kr have def2's scalar-relativistic core potentials, and there is no other relativity, no spin–orbit coupling and no counterpoise correction. The second continuum is C-PCM, with 1.2 times the van der Waals radii (1.32 Å for H, and at least 2.4 Å for metals) and no surface tensions. The values in a vacuum are on the same structures. There most ions with two or more negative charges don't bind their last electrons, which only the basis holds in. CCSD(T) is a composite estimate of its basis limit in a vacuum, with ωB97M-V's solvation energy added: Hartree–Fock in quadruple zeta, MP2's correlation extrapolated from triple and quadruple zeta (both by PySCF), and Psi4's DLPNO-CCSD(T) less its local MP2 in triple zeta, with its normal cut-offs, but for a tight one on pairs and looser ones on triples. The bases are jun-cc-pV(n+d)Z for H, B to F and Al to Cl, cc-pwCVnZ for the d block, and aug-cc-pwCVnZ less its highest diffuse shell for the heavier p block, with core potentials from Cu on. The d block's outer cores and the heavier p block's d shells are correlated, and other cores are frozen. On 14 small reactions of ours, the local approximation was 0.014 eV (0.6% of their mean size) from canonical CCSD(T) on average, and at most 0.04 eV (3%), and bound every complex a little too weakly.", "charges_and_bond_orders": "Charges, Wiberg's bond orders (both in intrinsic atomic orbitals) and frontier levels are ωB97M-V's in SMD. Atoms are numbered by their lines in that point's own structure, and angles are in degrees.", "free_energies": "A free energy adds to each method's energy the zero-point and thermal terms of a rigid rotor and harmonic oscillator, with Grimme's free-rotor entropy for soft modes, at 1 mol/L. Each state is the lowest arrangement that was found for it, with no symmetry number or entropy of conformers, so values are for one bond. Changes of conformer and of hydrogen bonds, the moves of protons away from an intermediate's centre or within the reactants' and products' complexes, and a metal's uptake of water are all taken to be fast.", "barriers_and_rates": "The barrier is the largest rise in free energy along the path, from the separate reactants, their complex, or any intermediate that is reached before that rise's top. B3LYP-D4, with estimated thermal terms, judges which minima off the path are so reached. But where such a minimum seemed deep enough to raise the barrier, and its way in lay within about 30 kJ/mol of that top, ωB97M-V at 25 °C settles it for all methods. Every method's barrier is along the path that is lowest by ωB97M-V, which needn't be its own lowest. Rates are Eyring's, with no tunnelling or recrossing. The continuum is that of pure water at 25 °C at every temperature, which is a rough stand-in for a hot or concentrated bath, and its own entropy is counted in the energy. Bringing molecules together costs a gas's entropy here, so a barrier from the separate reactants probably grows too fast with temperature, by roughly 15 kJ/mol in 100 K, and these rates give no reliable activation energy."}, "known_errors": "These calculations missed their check against measurements, in every method. On 31 measured rates of molecules in water, ωB97M-V's barriers are 13 kJ/mol (17%) off on average, which is over a hundredfold in rate. It orders 49 of 53 clearly different pairs of molecules' rates rightly, but its differences are about as far off as the measured ones are large. Against 19 etch rates of Si, Ge and their compounds, each taken as one site's barrier, it's 27 kJ/mol (30%) off, and orders only 16 of 21 clear pairs rightly, so it doesn't predict selectivities. Its 22 activation energies are 30 kJ/mol (51%) too low on average. No molecule tested an oxidation, fluoride's attack on Si, or any bond of Si or Ge but Si–O, and nothing tested HfO₂, ZrO₂, a low-k film or any III–V compound but AlN. For Si–Si and Si–H bonds, ωB97M-V's barriers are 4 kJ/mol (5%) off on average against five etch rates of silicon, in baths with no oxidant. In our oxidations by peroxides, ωB97M-V is on average 14 kJ/mol (about 12% of the barrier) above CCSD(T) at 100 highest saddles whose O–O is over 1.7 Å, by up to 49, but on average level with it at 292 shorter ones. So a barrier with a long O–O is probably too high, and its choice between two mechanisms with unlike O–O lengths is unreliable. The products' complex is the lowest oxidised form that was found, which may lie further steps beyond the last saddle. In our own tests, three new searches in place of the one, with an earlier and less thorough way of following them up, moved 102 barriers by 4 kJ/mol (6%) on average, 13 of them by over 10, and by at most 26. Converging and vibrating the structures again in a triple-zeta basis on every atom moved 21 smaller cases' barriers by 1.2 kJ/mol (1.4%) on average, and by at most 4. The forces leave out the grid's response. Adding it, on a finer grid, moved 34 structures' free energies by 0.3 kJ/mol on average (0.4% of a typical barrier), and by at most 3.", "separate_reactants": {"about": "The zero of every level is the cluster alone at 1 mol/L, and the etchant together with its waters at 1 mol/L, each in the continuum.", "cluster": {"centre": "Si2", "centre's_charge": 0.56, "centre's_neighbours": [{"atoms": "Si2–Si4", "group": "SiH₃, which leaves", "length_ang": 2.345, "bond_order": 0.97, "charge": 0.39}, {"atoms": "Si2–O1", "group": "OH", "length_ang": 1.681, "bond_order": 0.74, "charge": -0.9, "hydrogen_bonds_accepted": 0, "angle_from_the_leaving_atom": 106}, {"atoms": "Si2–Si3", "group": "SiH₃", "length_ang": 2.354, "bond_order": 0.95, "charge": 0.36, "angle_from_the_leaving_atom": 110}, {"atoms": "Si2–Ge5", "group": "GeH₃", "length_ang": 2.4, "bond_order": 0.94, "charge": 0.2, "angle_from_the_leaving_atom": 110}], "highest_filled_eV": -9.168, "lowest_empty_eV": 0.744}, "etchant_with_its_waters": {"molecules": "C₂H₄O₃ + 3 H₂O", "highest_filled_eV": -11.032}}, "mechanism": "oxidation in several steps", "lowest_path_found": [{"point": "the reactants' complex", "molecules": "GeSi₃H₁₀O + C₂H₄O₃ + 3 H₂O", "free_energy_at_25_C_kJ_per_mol": {"ωB97M-V": 23.0, "PBE0-D3(BJ)": 19.1, "r²SCAN-D4": 20.0, "LC-ωPBE-D3(BJ)": 22.1, "ωB97M-V in C-PCM": 30.0}, "energy_without_thermal_terms_by_ωB97M-V_kJ_per_mol": -35.5, "centre": "Si2", "centre's_charge": 0.52, "centre's_neighbours": [{"atoms": "Si2–Si5", "group": "SiH₃, which leaves", "length_ang": 2.351, "bond_order": 0.96, "charge": 0.38}, {"atoms": "Si2–O1", "group": "OH", "length_ang": 1.685, "bond_order": 0.72, "charge": -0.85, "hydrogen_bonds_accepted": 2, "angle_from_the_leaving_atom": 109}, {"atoms": "Si2–Si3", "group": "SiH₃", "length_ang": 2.346, "bond_order": 0.98, "charge": 0.39, "angle_from_the_leaving_atom": 111}, {"atoms": "Si2–Ge4", "group": "GeH₃", "length_ang": 2.402, "bond_order": 0.95, "charge": 0.2, "angle_from_the_leaving_atom": 110}]}, {"point": "saddle 1", "what": "Between the two ends of its descents, Si2–O6 forms, H24 moves from O13 to O11 and H33 moves from O6 to O13.", "unstable_mode_per_cm": "78i", "that_mode_mostly_changes": ["Si2–O6"], "free_energy_at_25_C_kJ_per_mol": {"ωB97M-V": 81.5, "PBE0-D3(BJ)": 76.3, "r²SCAN-D4": 66.4, "LC-ωPBE-D3(BJ)": 84.6, "ωB97M-V in C-PCM": 90.3}, "energy_without_thermal_terms_by_ωB97M-V_kJ_per_mol": 19.3, "centre": "Si2", "centre's_charge": 0.65, "centre's_neighbours": [{"atoms": "Si2–Si5", "group": "SiH₃, which leaves", "length_ang": 2.354, "bond_order": 0.93, "charge": 0.33}, {"atoms": "Si2–O1", "group": "OH", "length_ang": 1.693, "bond_order": 0.7, "charge": -0.87, "hydrogen_bonds_accepted": 1, "angle_from_the_leaving_atom": 121}, {"atoms": "Si2–Si3", "group": "SiH₃", "length_ang": 2.351, "bond_order": 0.94, "charge": 0.36, "angle_from_the_leaving_atom": 117}, {"atoms": "Si2–Ge4", "group": "GeH₃", "length_ang": 2.468, "bond_order": 0.83, "charge": 0.07, "angle_from_the_leaving_atom": 95}, {"atoms": "Si2–O6", "group": "O(O)", "length_ang": 2.188, "bond_order": 0.24, "charge": -0.54, "hydrogen_bonds_accepted": 1, "angle_from_the_leaving_atom": 82}], "other_changing_bonds": [{"atoms": "O11–H24", "length_ang": 1.075, "bond_order": 0.57}, {"atoms": "O13–H24", "length_ang": 1.407, "bond_order": 0.26}]}, {"point": "intermediate 1", "what": "an adduct", "molecules": "GeSi₃C₂H₁₃O₄⁻ + H₃O⁺ + 2 H₂O", "free_energy_at_25_C_kJ_per_mol": {"ωB97M-V": 75.5, "PBE0-D3(BJ)": 71.0, "r²SCAN-D4": 59.6, "LC-ωPBE-D3(BJ)": 81.7, "ωB97M-V in C-PCM": 85.4}, "energy_without_thermal_terms_by_ωB97M-V_kJ_per_mol": 12.3, "centre": "Si2", "centre's_charge": 0.72, "centre's_neighbours": [{"atoms": "Si2–Si5", "group": "SiH₃, which leaves", "length_ang": 2.36, "bond_order": 0.91, "charge": 0.32}, {"atoms": "Si2–O1", "group": "OH", "length_ang": 1.704, "bond_order": 0.68, "charge": -0.87, "hydrogen_bonds_accepted": 1, "angle_from_the_leaving_atom": 123}, {"atoms": "Si2–Si3", "group": "SiH₃", "length_ang": 2.353, "bond_order": 0.93, "charge": 0.34, "angle_from_the_leaving_atom": 117}, {"atoms": "Si2–Ge4", "group": "GeH₃", "length_ang": 2.522, "bond_order": 0.75, "charge": 0.02, "angle_from_the_leaving_atom": 91}, {"atoms": "Si2–O6", "group": "O(O)", "length_ang": 1.966, "bond_order": 0.36, "charge": -0.52, "hydrogen_bonds_accepted": 1, "angle_from_the_leaving_atom": 85}]}, {"point": "saddle 2", "what": "Between the two ends of its descents, H31 moves from O12 to O1.", "unstable_mode_per_cm": "228i", "that_mode_mostly_changes": ["O12–H31", "O1–H31"], "free_energy_at_25_C_kJ_per_mol": {"ωB97M-V": 79.1, "PBE0-D3(BJ)": 74.8, "r²SCAN-D4": 64.3, "LC-ωPBE-D3(BJ)": 84.6, "ωB97M-V in C-PCM": 81.7}, "energy_without_thermal_terms_by_ωB97M-V_kJ_per_mol": 22.6, "centre": "Si2", "centre's_charge": 0.67, "centre's_neighbours": [{"atoms": "Si2–Si5", "group": "SiH₃, which leaves", "length_ang": 2.359, "bond_order": 0.92, "charge": 0.35}, {"atoms": "Si2–O1", "group": "OH₂", "length_ang": 1.77, "bond_order": 0.57, "charge": -0.74, "hydrogen_bonds_accepted": 0, "angle_from_the_leaving_atom": 120}, {"atoms": "Si2–Si3", "group": "SiH₃", "length_ang": 2.356, "bond_order": 0.94, "charge": 0.36, "angle_from_the_leaving_atom": 122}, {"atoms": "Si2–Ge4", "group": "GeH₃", "length_ang": 2.508, "bond_order": 0.78, "charge": 0.04, "angle_from_the_leaving_atom": 93}, {"atoms": "Si2–O6", "group": "O(O)", "length_ang": 1.937, "bond_order": 0.39, "charge": -0.53, "hydrogen_bonds_accepted": 1, "angle_from_the_leaving_atom": 85}], "other_changing_bonds": [{"atoms": "O1–H31", "length_ang": 1.134, "bond_order": 0.49}, {"atoms": "O12–H31", "length_ang": 1.293, "bond_order": 0.34}]}, {"point": "intermediate 2", "what": "an adduct", "molecules": "GeSi₃C₂H₁₄O₄ + 3 H₂O", "free_energy_at_25_C_kJ_per_mol": {"ωB97M-V": 73.6, "PBE0-D3(BJ)": 74.9, "r²SCAN-D4": 62.7, "LC-ωPBE-D3(BJ)": 81.8, "ωB97M-V in C-PCM": 80.4}, "energy_without_thermal_terms_by_ωB97M-V_kJ_per_mol": 17.0, "centre": "Si2", "centre's_charge": 0.72, "centre's_neighbours": [{"atoms": "Si2–Si5", "group": "SiH₃, which leaves", "length_ang": 2.366, "bond_order": 0.91, "charge": 0.35}, {"atoms": "Si2–O1", "group": "OH₂", "length_ang": 1.776, "bond_order": 0.55, "charge": -0.71, "hydrogen_bonds_accepted": 0, "angle_from_the_leaving_atom": 123}, {"atoms": "Si2–Si3", "group": "SiH₃", "length_ang": 2.352, "bond_order": 0.94, "charge": 0.34, "angle_from_the_leaving_atom": 121}, {"atoms": "Si2–Ge4", "group": "GeH₃", "length_ang": 2.533, "bond_order": 0.76, "charge": 0.01, "angle_from_the_leaving_atom": 91}, {"atoms": "Si2–O6", "group": "O(O)", "length_ang": 1.847, "bond_order": 0.43, "charge": -0.53, "hydrogen_bonds_accepted": 1, "angle_from_the_leaving_atom": 85}]}, {"point": "saddle 3", "what": "Between the two ends of its descents, Si5–O6 forms, Si2–Si5 breaks, O6–O7 breaks, H14 moves from O1 to O11, H24 moves from O13 to O10 and H32 moves from O11 to O13.", "unstable_mode_per_cm": "460i", "that_mode_mostly_changes": ["O6–O7", "Si5–O6"], "free_energy_at_25_C_kJ_per_mol": {"ωB97M-V": 92.4, "PBE0-D3(BJ)": 82.7, "r²SCAN-D4": 51.3, "LC-ωPBE-D3(BJ)": 112.3, "ωB97M-V in C-PCM": 100.4}, "energy_without_thermal_terms_by_ωB97M-V_kJ_per_mol": 42.7, "centre": "Si2", "centre's_charge": 0.77, "centre's_neighbours": [{"atoms": "Si2–Si5", "group": "SiH₃, which leaves", "length_ang": 2.426, "bond_order": 0.77, "charge": 0.36}, {"atoms": "Si2–O1", "group": "OH₂", "length_ang": 1.777, "bond_order": 0.54, "charge": -0.71, "hydrogen_bonds_accepted": 0, "angle_from_the_leaving_atom": 129}, {"atoms": "Si2–Si3", "group": "SiH₃", "length_ang": 2.351, "bond_order": 0.93, "charge": 0.33, "angle_from_the_leaving_atom": 119}, {"atoms": "Si2–Ge4", "group": "GeH₃", "length_ang": 2.505, "bond_order": 0.78, "charge": 0.05, "angle_from_the_leaving_atom": 90}, {"atoms": "Si2–O6", "group": "O(O)", "length_ang": 1.761, "bond_order": 0.53, "charge": -0.55, "hydrogen_bonds_accepted": 1, "angle_from_the_leaving_atom": 75}], "other_changing_bonds": [{"atoms": "O1–H14", "length_ang": 1.048, "bond_order": 0.6}, {"atoms": "Si5–O6", "length_ang": 2.595, "bond_order": 0.14}, {"atoms": "O6–O7", "length_ang": 1.619, "bond_order": 0.76}, {"atoms": "O11–H14", "length_ang": 1.472, "bond_order": 0.22}]}, {"point": "the products' complex", "molecules": "GeSi₃H₁₀O₂ + C₂H₄O₂ + 3 H₂O", "free_energy_at_25_C_kJ_per_mol": {"ωB97M-V": -504.5, "PBE0-D3(BJ)": -482.3, "r²SCAN-D4": -489.2, "LC-ωPBE-D3(BJ)": -497.0, "ωB97M-V in C-PCM": -504.8}, "energy_without_thermal_terms_by_ωB97M-V_kJ_per_mol": -567.6, "centre": "Si2", "centre's_charge": 1.08, "centre's_neighbours": [{"atoms": "Si2–Si5", "group": "SiH₃(O), which leaves", "length_ang": 3.143, "bond_order": 0, "charge": 1.02}, {"atoms": "Si2–O1", "group": "OH", "length_ang": 1.651, "bond_order": 0.78, "charge": -0.88, "hydrogen_bonds_accepted": 1}, {"atoms": "Si2–Si3", "group": "SiH₃", "length_ang": 2.351, "bond_order": 0.94, "charge": 0.34}, {"atoms": "Si2–Ge4", "group": "GeH₃", "length_ang": 2.396, "bond_order": 0.92, "charge": 0.17}, {"atoms": "Si2–O6", "group": "O(Si)", "length_ang": 1.668, "bond_order": 0.68, "charge": -1.0, "hydrogen_bonds_accepted": 1}]}], "barrier": {"at_25_C_kJ_per_mol": {"ωB97M-V": 92.4, "PBE0-D3(BJ)": 82.7, "r²SCAN-D4": 66.4, "LC-ωPBE-D3(BJ)": 112.3, "ωB97M-V in C-PCM": 100.4}, "range_over_the_methods_kJ_per_mol": 45.9, "that_range_as_percent_of_ωB97M-V's_barrier": 50, "by_ωB97M-V_it_runs": "from the separate reactants to saddle 3", "its_parts_by_ωB97M-V_kJ_per_mol": {"energy_in_a_vacuum": 70.6, "the_continuum": -28.0, "zero_point_energy": -2.8, "thermal_enthalpy": 2.2, "minus_T_times_entropy": 50.4}, "the_same_rise_by_the_structures'_B3LYP-D4_kJ_per_mol": 79.2}, "rates": [{"celsius": 25, "barrier_by_ωB97M-V_kJ_per_mol": 92.4, "log10_of_the_rate_per_second_with_1_mol_per_L_of_etchant": {"ωB97M-V": -3.4, "PBE0-D3(BJ)": -1.7, "r²SCAN-D4": 1.2, "LC-ωPBE-D3(BJ)": -6.9, "ωB97M-V in C-PCM": -4.8}, "log10_of_the_dilute_rate_constant_from_the_separate_reactants_by_ωB97M-V_L_per_mol_s": -3.4}, {"celsius": 80, "barrier_by_ωB97M-V_kJ_per_mol": 102.3, "log10_of_the_rate_per_second_with_1_mol_per_L_of_etchant": {"ωB97M-V": -2.3, "PBE0-D3(BJ)": -0.8, "r²SCAN-D4": 1.3, "LC-ωPBE-D3(BJ)": -5.2, "ωB97M-V in C-PCM": -3.4}}], "another_path": {"mechanism": "oxidation in several steps", "points": ["the reactants' complex", "saddle 1", "intermediate 1", {"point": "saddle 4", "what": "Between the two ends of its descents, Si5–O6 forms, Si2–Si5 breaks and O6–O7 breaks.", "unstable_mode_per_cm": "428i", "that_mode_mostly_changes": ["O6–O7", "Si5–O6", "Si2–O6"], "free_energy_at_25_C_kJ_per_mol": {"ωB97M-V": 94.0, "PBE0-D3(BJ)": 79.9, "r²SCAN-D4": 52.2, "LC-ωPBE-D3(BJ)": 111.2, "ωB97M-V in C-PCM": 104.7}, "energy_without_thermal_terms_by_ωB97M-V_kJ_per_mol": 33.5, "centre": "Si2", "centre's_charge": 0.78, "centre's_neighbours": [{"atoms": "Si2–Si5", "group": "SiH₃, which leaves", "length_ang": 2.401, "bond_order": 0.79, "charge": 0.34}, {"atoms": "Si2–O1", "group": "OH", "length_ang": 1.711, "bond_order": 0.66, "charge": -0.85, "hydrogen_bonds_accepted": 1, "angle_from_the_leaving_atom": 123}, {"atoms": "Si2–Si3", "group": "SiH₃", "length_ang": 2.353, "bond_order": 0.93, "charge": 0.33, "angle_from_the_leaving_atom": 121}, {"atoms": "Si2–Ge4", "group": "GeH₃", "length_ang": 2.531, "bond_order": 0.73, "charge": 0.02, "angle_from_the_leaving_atom": 89}, {"atoms": "Si2–O6", "group": "O(O)", "length_ang": 1.832, "bond_order": 0.47, "charge": -0.54, "hydrogen_bonds_accepted": 1, "angle_from_the_leaving_atom": 76}], "other_changing_bonds": [{"atoms": "Si5–O6", "length_ang": 2.656, "bond_order": 0.11}, {"atoms": "O6–O7", "length_ang": 1.599, "bond_order": 0.79}]}, "the products' complex"], "barrier_at_25_C_kJ_per_mol": {"ωB97M-V": 94.0, "PBE0-D3(BJ)": 79.9, "r²SCAN-D4": 66.4, "LC-ωPBE-D3(BJ)": 111.2, "ωB97M-V in C-PCM": 104.7}}, "net_reaction": {"about": "That bond's reaction with the neutral reagent, between separate molecules in the continuum with no explicit water, each at 1 mol/L but for water, which is pure. The path's own products may differ from these, as by taking up water. Against eight measured equilibria, ωB97M-V's net reactions are 28 kJ/mol (109%) too favourable for the four in which HF replaces a borate's OH, and 6 (47%) off on average for the rest.", "smiles": "CC(=O)OO + O[Si]([SiH3])([SiH3])[GeH3] >> CC(=O)O + O[Si]([SiH3])([GeH3])O[SiH3]", "free_energy_at_25_C_kJ_per_mol": {"ωB97M-V": -522.1, "PBE0-D3(BJ)": -491.8, "r²SCAN-D4": -499.1, "LC-ωPBE-D3(BJ)": -511.8, "CCSD(T)": -527.9, "ωB97M-V in C-PCM": -522.3}, "energy_without_thermal_terms_by_ωB97M-V_kJ_per_mol": -528.4}, "other_saddles_or_held_points": {"about": "These are the structures' own B3LYP-D4 energies, with no thermal terms, above the reactants' complex. None is on the paths above.", "list": [{"between": ["the reactants' complex", "the products' complex"], "is_a_saddle": true, "energy_kJ_per_mol": 70.5, "changing_bonds_ang": ["Si–Si 2.41", "Si–O 1.93", "Si–O 2.63", "O–O 1.60", "O–H 1.58"]}]}, "starts_in_the_search": 7408, "series": ["Si(OH)–SiH₃, with SiH₃ or GeH₃ on the centre, in which what changes is the number of GeH₃ groups on the centre", "Si(SiH₃)(OH)R–SiH₃, in which what changes is the group R on the centre", "Si(GeH₃)(SiH₃)(OH)–SiH₃ with each etchant"], "structures_ang": {"the separate cluster": ["O -1.982 -0.165 -0.846", "Si -0.429 -0.033 -0.214", "Si 0.600 -2.144 -0.056", "Si 0.759 1.325 -1.713", "Ge -0.472 0.991 1.957", "H -2.630 -0.680 -0.341", "H -0.190 -3.050 0.821", "H 0.728 -2.783 -1.394", "H 1.961 -1.992 0.527", "H 0.803 0.715 -3.069", "H 0.138 2.673 -1.819", "H 2.151 1.479 -1.215", "H 0.954 1.070 2.539", "H -1.346 0.171 2.931", "H -1.046 2.422 1.889"], "the reactants' complex": ["O -0.187 0.736 0.261", "Si -0.864 0.742 -1.283", "Si -3.177 0.510 -0.969", "Ge -0.005 -1.108 -2.552", "Si -0.347 2.769 -2.357", "O -0.640 -1.208 1.990", "O -0.522 -2.325 1.105", "C 0.752 -2.760 0.946", "C 0.779 -3.998 0.103", "O 1.714 -2.210 1.439", "O 2.235 2.289 2.784", "O -0.428 2.728 2.186", "O 2.359 0.507 0.705", "H 0.823 0.691 0.347", "H -3.727 1.634 -0.164", "H -3.852 0.496 -2.294", "H -3.477 -0.766 -0.267", "H 1.465 -1.372 -2.165", "H -0.811 -2.397 -2.299", "H -0.060 -0.796 -4.062", "H -0.997 2.806 -3.694", "H 1.123 2.907 -2.542", "H -0.830 3.929 -1.561", "H -0.532 -0.433 1.358", "H 1.527 -3.862 -0.690", "H 1.101 -4.834 0.743", "H -0.202 -4.223 -0.332", "H 2.321 1.886 3.661", "H 1.270 2.480 2.683", "H -1.061 2.451 2.865", "H -0.476 2.031 1.493", "H 2.420 1.100 1.497", "H 2.307 -0.400 1.063"], "saddle 1": ["O -1.133 -0.218 0.776", "Si -0.900 0.193 -0.851", "Si -1.158 -1.477 -2.486", "Ge -3.125 1.249 -1.004", "Si 0.299 2.126 -1.457", "O 1.126 -0.585 -0.576", "O 1.390 -2.010 -0.567", "C 1.158 -2.628 0.592", "C 1.550 -4.074 0.538", "O 0.687 -2.069 1.574", "O 1.322 2.469 2.312", "O -1.112 1.870 2.445", "O 2.575 0.603 1.260", "H -0.422 -0.795 1.143", "H -2.279 -1.140 -3.406", "H 0.057 -1.689 -3.319", "H -1.499 -2.776 -1.841", "H -4.300 0.245 -0.817", "H -3.381 2.350 0.069", "H -3.421 1.947 -2.362", "H -0.100 3.259 -0.575", "H -0.147 2.471 -2.838", "H 1.785 2.070 -1.468", "H 1.854 1.669 1.831", "H 1.824 -4.388 -0.477", "H 2.408 -4.220 1.213", "H 0.714 -4.680 0.915", "H 0.291 2.246 2.351", "H 1.429 3.271 1.770", "H -1.679 2.558 2.061", "H -1.205 1.084 1.838", "H 3.359 0.948 0.804", "H 2.033 0.122 0.554"], "intermediate 1": ["O -1.103 -0.354 0.736", "Si -0.702 0.046 -0.872", "Si -1.009 -1.543 -2.580", "Ge -3.014 1.022 -1.125", "Si 0.295 2.101 -1.464", "O 1.145 -0.538 -0.536", "O 1.419 -1.969 -0.493", "C 1.310 -2.538 0.714", "C 1.743 -3.972 0.680", "O 0.910 -1.947 1.705", "O 0.992 2.577 2.364", "O -1.370 1.773 2.329", "O 2.494 0.842 1.348", "H -0.387 -0.833 1.208", "H 0.233 -2.056 -3.222", "H -1.755 -2.723 -2.054", "H -1.852 -0.948 -3.655", "H -3.404 2.060 -0.023", "H -3.315 1.777 -2.457", "H -4.165 -0.032 -1.043", "H -0.172 2.404 -2.847", "H 1.780 2.207 -1.466", "H -0.224 3.187 -0.584", "H 2.022 0.289 0.666", "H 2.685 -4.054 1.244", "H 0.984 -4.582 1.191", "H 1.899 -4.332 -0.345", "H 1.065 3.394 1.840", "H 1.612 1.851 1.912", "H -1.357 0.963 1.745", "H -1.961 2.398 1.879", "H -0.024 2.259 2.330", "H 3.226 1.270 0.876"], "saddle 2": ["O -0.895 -0.099 0.824", "Si -0.740 0.156 -0.921", "Si -1.372 -1.627 -2.326", "Ge -3.017 1.207 -0.937", "Si 0.308 2.102 -1.743", "O 1.067 -0.522 -0.750", "O 1.287 -1.963 -0.669", "C 1.268 -2.475 0.565", "C 1.693 -3.910 0.574", "O 0.949 -1.830 1.555", "O 1.204 2.872 2.038", "O -1.168 1.797 2.313", "O 2.726 0.869 0.986", "H -0.160 -0.655 1.212", "H -2.480 -1.186 -3.215", "H -0.277 -2.154 -3.184", "H -1.889 -2.753 -1.500", "H -3.245 2.432 -0.003", "H -3.429 1.717 -2.349", "H -4.154 0.212 -0.549", "H -0.077 3.258 -0.888", "H -0.274 2.335 -3.095", "H 1.789 2.105 -1.874", "H 2.955 0.276 1.718", "H 2.705 -3.956 1.008", "H 1.013 -4.479 1.223", "H 1.714 -4.336 -0.437", "H -0.267 2.253 2.258", "H 1.180 3.589 1.385", "H -1.276 1.503 3.232", "H -1.069 0.774 1.528", "H 1.769 2.164 1.630", "H 2.163 0.321 0.390"], "intermediate 2": ["O -0.663 0.408 1.080", "Si -0.575 0.559 -0.687", "Si -1.404 -1.256 -1.931", "Ge -2.818 1.736 -0.698", "Si 0.446 2.406 -1.756", "O 1.145 -0.101 -0.557", "O 1.182 -1.443 0.017", "C 2.061 -2.250 -0.607", "C 2.023 -3.627 -0.010", "O 2.766 -1.895 -1.530", "O 1.273 0.219 2.688", "O -2.718 0.602 2.616", "O 3.226 0.892 0.944", "H 0.159 0.312 1.720", "H -2.251 -0.726 -3.036", "H -0.378 -2.154 -2.531", "H -2.287 -2.094 -1.071", "H -3.116 2.403 -2.075", "H -4.057 0.821 -0.455", "H -2.995 2.892 0.334", "H 0.169 3.641 -0.970", "H -0.216 2.566 -3.080", "H 1.915 2.339 -1.987", "H 2.558 0.643 0.264", "H 1.562 -4.302 -0.749", "H 3.055 -3.964 0.167", "H 1.445 -3.659 0.922", "H 1.148 0.863 3.403", "H -3.234 1.412 2.464", "H -3.346 -0.123 2.465", "H -1.513 0.510 1.632", "H 2.074 0.525 2.185", "H 3.362 1.845 0.829"], "saddle 3": ["O -0.793 0.256 1.102", "Si -0.676 0.521 -0.652", "Si -1.621 -1.252 -1.875", "Ge -2.710 1.984 -0.632", "Si 0.535 2.253 -1.841", "O 1.008 0.009 -0.629", "O 1.259 -1.441 0.048", "C 2.119 -2.160 -0.655", "C 2.287 -3.540 -0.066", "O 2.695 -1.775 -1.661", "O 1.138 0.169 2.718", "O -2.905 0.479 2.560", "O 3.003 1.081 0.989", "H 0.027 0.201 1.752", "H -2.368 -0.697 -3.038", "H -0.638 -2.244 -2.390", "H -2.607 -1.985 -1.032", "H -2.961 2.649 -2.012", "H -4.021 1.207 -0.314", "H -2.665 3.151 0.392", "H 0.372 3.514 -1.064", "H -0.219 2.404 -3.117", "H 1.973 2.119 -2.187", "H 3.812 0.554 0.897", "H 1.733 -4.245 -0.706", "H 3.352 -3.812 -0.093", "H 1.900 -3.607 0.959", "H 0.980 0.808 3.430", "H -2.972 1.365 2.953", "H -3.711 0.386 2.026", "H -1.650 0.375 1.642", "H 1.921 0.517 2.213", "H 2.403 0.754 0.283"], "the products' complex": ["O -0.254 1.042 0.782", "Si 0.530 -0.259 1.430", "Si 0.338 -0.064 3.765", "Ge 2.772 -0.383 0.595", "Si -0.592 -3.195 1.375", "O -0.273 -1.631 0.923", "O 0.605 1.915 -1.567", "C 1.065 1.316 -2.544", "C 2.200 1.856 -3.362", "O 0.625 0.145 -2.941", "O -3.522 0.564 -1.341", "O -1.305 -0.979 -1.681", "O -2.911 1.657 1.092", "H -0.012 1.329 -0.141", "H 0.924 -1.257 4.430", "H -1.090 0.054 4.165", "H 1.070 1.145 4.225", "H 2.777 -0.663 -0.921", "H 3.534 0.933 0.852", "H 3.538 -1.525 1.296", "H -1.715 -3.675 0.541", "H -0.963 -3.223 2.810", "H 0.607 -4.035 1.153", "H -1.949 1.442 1.063", "H 3.110 1.297 -3.089", "H 2.018 1.694 -4.434", "H 2.356 2.921 -3.150", "H -3.565 1.296 -1.976", "H -3.371 0.995 -0.462", "H -0.147 -0.228 -2.371", "H -1.028 -1.217 -0.776", "H -2.108 -0.405 -1.570", "H -3.263 1.137 1.830"], "saddle 4": ["O -0.911 -0.280 0.937", "Si -0.879 -0.048 -0.758", "Si -1.796 -1.776 -2.064", "Ge -3.066 1.218 -0.622", "Si 0.117 1.877 -1.793", "O 0.885 -0.515 -0.930", "O 1.406 -2.014 -0.725", "C 1.564 -2.414 0.521", "C 2.239 -3.758 0.600", "O 1.217 -1.775 1.511", "O 1.246 2.815 1.877", "O -0.927 1.744 2.436", "O 2.705 0.950 0.619", "H -0.120 -0.790 1.255", "H -2.748 -2.580 -1.244", "H -2.588 -1.169 -3.171", "H -0.822 -2.723 -2.675", "H -3.115 2.337 0.466", "H -3.510 1.943 -1.927", "H -4.278 0.300 -0.271", "H -0.258 3.066 -0.978", "H -0.598 1.976 -3.096", "H 1.573 1.973 -2.077", "H 3.038 0.334 1.290", "H 1.713 -4.376 1.341", "H 2.271 -4.264 -0.373", "H 3.268 -3.590 0.956", "H -0.972 0.893 1.829", "H 1.124 3.543 1.247", "H -0.008 2.238 2.191", "H -1.661 2.324 2.160", "H 1.801 2.133 1.398", "H 2.090 0.408 0.071"]}, "run_times": ["search by a learned potential (OrbMol-v2) plus a model of solvation (33 atoms): 962 s on 32 vCPUs (AMD EPYC).", "convergence of saddles, with the descents to their ends, by B3LYP-D4 in C-PCM water, in PySCF, 5 runs (33 atoms): 902 to 3,183 s each on 16 vCPUs (AMD EPYC, Intel Xeon).", "relaxation of the lowest candidates by B3LYP-D4 in C-PCM water, in PySCF, 4 runs (33 atoms): 655 to 995 s each on 16 vCPUs (AMD EPYC).", "vibrations by B3LYP-D4 in C-PCM water, in PySCF, 8 runs (33 atoms): 1,078 to 1,809 s each on 32 vCPUs (AMD EPYC, Intel Xeon).", "search by a learned potential (OrbMol-v2) plus a model of solvation, 3 runs (15 to 18 atoms): 24 to 634 s each on 16 vCPUs (AMD EPYC).", "relaxation of the lowest candidates by B3LYP-D4 in C-PCM water, in PySCF, 4 runs (8 to 18 atoms): 30 to 246 s each on 4 vCPUs (AMD EPYC).", "vibrations by B3LYP-D4 in C-PCM water, in PySCF, 3 runs (15 to 18 atoms): 145 to 214 s each on 16 vCPUs (AMD EPYC, Intel Xeon).", "search by a learned potential (OrbMol-v2) plus a model of solvation, 2 runs (8 to 9 atoms): 22 to 279 s each on 4 vCPUs (AMD EPYC).", "vibrations by B3LYP-D4 in C-PCM water, in PySCF, 2 runs (8 to 9 atoms): 50 to 58 s each on 4 vCPUs (AMD EPYC).", "relaxation of the lowest candidates by B3LYP-D4 in C-PCM water, in PySCF (16 atoms): 193 s on 8 vCPUs (Intel Xeon).", "def2-TZVPD single points in PySCF, in four functionals in SMD water, and in ωB97M-V also in C-PCM and a vacuum, 8 runs (33 atoms): 900 to 1,389 s each on 8 vCPUs (AMD EPYC, Intel Xeon).", "def2-TZVPD single points in PySCF, in four functionals in SMD water, and in ωB97M-V also in C-PCM and a vacuum, 5 runs (8 to 18 atoms): 44 to 325 s each on 4 vCPUs (AMD EPYC, Intel Xeon)."]}